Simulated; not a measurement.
{"formula": "C4H14CdCl4N2", "space_group": "P2_1/c", "property": "Seebeck coefficient against doping and temperature", "of": {"carriers": "electrons"}, "method": {"name": "Boltzmann equation at a constant relaxation time, on HSE06's bands with spin–orbit coupling, as our own script fitted them to its levels and r²SCAN's", "program": "The DFT code and BoltzTraP2 26.3.1", "known_error": "In our only tests with gaps over 1 eV in r²SCAN, on three oxides and TiCoSb, whose gaps reach 2.2 eV, it fell short of all 14 measured coefficients, typically by a third. Our checks add no k-points between the lines that a note describes, so a value can occasionally be off by several times what they show, above all where many bands cross near an edge, as in a supercell."}, "notes": ["Each mass is that of one parabolic band with as many electrons and the same conductivity or Seebeck coefficient.", "While one sign of carrier conducts, the coefficient depends on how the relaxation time changes with energy, and not on its length. The second set of values has scattering in proportion to the density of states, which in doped crystals missed measurements by more, nearly always falling short, and sometimes had the wrong sign.", "The highest power factor is sought among the dopings of 10¹⁷ to 10²¹ per cm³ that give the coefficient the carriers' own sign, and leave the Fermi level within 0.5 eV of the gap.", "Doping only moves the Fermi level in the static crystal's bands, which is crude at 10²¹ per cm³. Phonon drag and polarons are left out, and whether the crystal can be so doped or so heated isn't calculated.", "The remaining notes are on the crystal's structure and ground state.", "The gap in r²SCAN+rVV10 is typically 20 to 30% too narrow, by our tests."], "caution": "Some of these results are doubtful; see the notes after them.", "structure": {"cell": {"a": 9.315, "b": 7.538, "c": 7.639, "beta": 102.44}, "sites": [["N", "4e", 0.2275, 0.0337, 0.567], ["H", "4e", 0.1587, 0.4626, 0.1552], ["H", "4e", 0.1696, -0.0228, 0.4502], ["H", "4e", 0.2512, 0.165, 0.5439], ["H", "4e", 0.3197, 0.7051, 0.168], ["H", "4e", 0.4135, 0.5145, 0.2701], ["H", "4e", 0.4041, 0.6405, 0.8864], ["H", "4e", 0.4532, 0.1864, 0.4281], ["Cd", "2a", 0, 0, 0], ["C", "4e", 0.3608, 0.5746, 0.1426], ["C", "4e", 0.4637, 0.5877, 0.0149], ["Cl", "4e", 0.0361, 0.7384, 0.7678], ["Cl", "4e", 0.2735, 0.0519, 0.0604]], "relaxed_in": "r²SCAN+rVV10", "starting_structure": "a measured one from the Crystallography Open Database"}, "values": {"net_doping_per_cm3": [1e+18, 1e+19, 1e+20, 1e+21], "seebeck_coefficient_microvolt_per_K": {"300 K": [-479, -284, -117, -20], "600 K": [-571, -373, -185, -39], "900 K": [-617, -419, -225, -57]}, "seebeck_coefficient_with_scattering_by_density_of_states_microvolt_per_K": {"300 K": [-427, -234, -80, -18], "600 K": [-526, -330, -155, -35], "900 K": [-586, -389, -202, -52]}, "seebeck_coefficient_by_axis_microvolt_per_K": {"best conducting": {"300 K": [-482, -287, -121, -19], "600 K": [-575, -377, -189, -38], "900 K": [-621, -423, -228, -56]}, "second": {"300 K": [-484, -289, -122, -20], "600 K": [-576, -379, -190, -40], "900 K": [-622, -424, -230, -59]}, "third": {"300 K": [-452, -256, -75, -4], "600 K": [-516, -318, -124, -9], "900 K": [-553, -354, -158, -17]}}, "conductivity_over_relaxation_time_1e18_per_ohm_m_s": {"300 K": [0.036, 0.36, 3.5, 31], "600 K": [0.034, 0.34, 3.4, 31], "900 K": [0.033, 0.33, 3.3, 30]}, "conductivity_over_relaxation_time_by_axis_1e18_per_ohm_m_s": {"best conducting": {"300 K": [0.05, 0.49, 4.9, 46], "600 K": [0.049, 0.48, 4.8, 46], "900 K": [0.048, 0.48, 4.8, 45]}, "second": {"300 K": [0.047, 0.47, 4.6, 45], "600 K": [0.046, 0.46, 4.6, 44], "900 K": [0.046, 0.46, 4.6, 44]}, "third": {"300 K": [0.013, 0.12, 0.92, 1.7], "600 K": [0.0086, 0.084, 0.67, 1.7], "900 K": [0.0063, 0.062, 0.52, 1.7]}}, "fermi_level_above_the_conduction_band_bottom_eV": {"300 K": [-0.08, -0.01, 0.08, 0.42], "600 K": [-0.21, -0.09, 0.05, 0.42], "900 K": [-0.37, -0.19, 0.01, 0.42]}, "conductivity_mass_in_electron_masses": {"300 K": [0.78, 0.78, 0.81, 0.92], "600 K": [0.82, 0.82, 0.84, 0.92], "900 K": [0.84, 0.85, 0.86, 0.93]}, "seebeck_mass_in_electron_masses": {"300 K": [0.89, 0.9, 0.94, 0.65], "600 K": [0.91, 0.91, 0.91, 0.64], "900 K": [0.87, 0.87, 0.86, 0.64]}, "highest_power_factor_over_relaxation_time_1e10_W_per_m_K2_s": {"300 K": 4.8, "600 K": 12, "900 K": 19}, "doping_at_that_power_factor_per_cm3": {"300 K": 9e+19, "600 K": 2e+20, "900 K": 2e+20}, "seebeck_coefficient_at_that_power_factor_microvolt_per_K": {"300 K": -124, "600 K": -151, "900 K": -161}, "gap_of_these_bands_eV": 4.88}, "ground_state": {"method": "r²SCAN+rVV10", "program": "dft", "energy_above_hull_meV_per_atom": 48, "magnetic_order": "none"}, "notes_on_the_results": {"notes": ["The bands are r²SCAN's, corrected by a fit to HSE06's own levels at 35 k-points. Near the edges the fit misses a point that is left out of it by about 4 meV, on average.", "The bands have a gap of 4.88 eV, against a gap of 4.14 eV in r²SCAN with spin–orbit coupling.", "Within 0.3 eV of their bottom, the conduction bands have minima at Γ (one valley).", "The sums count the calculated bands' states within 1.2 eV of the band edges, with BoltzTraP2's limit on the Fermi function's argument (fd._FD_XMAX) set to 60. For the second set, our script finds the mean squared velocity at each energy in bins of 0.005 meV, on up to eight randomly shifted k-meshes.", "BoltzTraP2 interpolated the bands from 944 k-points that symmetry leaves distinct, and misses further points near the edges by about 1 meV. The crystal's lattice planes lie up to 9.1 Å apart, so each k-point near a band edge was put on a line of 16 across the zone, at right angles to those planes. As a check, the sums were repeated with lines of half as many, and with a Fourier series that is smoother from one line to the next, each time with other random shifts. That changes the given tables of Seebeck coefficients and conductivities by 3% or less, with a coefficient's size taken as at least 86 μV/K and at most 500.", "The values without an axis are for grains of all orientations side by side. In so low a symmetry the axes are the conductivity's principal ones, which are found anew at each doping and temperature. It can conduct under 5% as well along the third as it does at best, so the coefficient there is of little use."]}, "run_times": {"this_property": ["r²SCAN single point, 2 runs (50 atoms): 8 s (3×3×3 k-mesh) and 12 s (80 k-points) on 16 vCPUs (AMD EPYC).", "r²SCAN single point with band energies, 2 runs (50 atoms, 3×3×3 k-mesh): 14 s (bands at 35 k-points) and 20 s (bands at 73 k-points) on 16 vCPUs (AMD EPYC).", "r²SCAN+SOC single point with band energies, 7 runs (50 atoms, 3×3×3 k-mesh): from 29 s (bands at 5 k-points) to 73 s (bands at 68 k-points) on 16 vCPUs, summing to 5.4 min.", "Gaussian-process model of a hybrid's correction to the bands, 3 runs: 1 to 2 s each on 4 vCPUs (AMD EPYC), summing to 5 s.", "HSE06+SOC single point with band energies, 3 runs (50 atoms, 8 k-points, light settings): from 78 s to 3.6 min (both of those: bands at 9 k-points) on 32 vCPUs, summing to 7.0 min.", "r²SCAN+SOC single point with band energies, 9 runs (50 atoms, 3×3×3 k-mesh): from 86 s to 8.2 min (both of those: bands at 84 k-points) on 16 vCPUs (Intel Xeon), summing to 25 min.", "BoltzTraP2, band interpolation and Boltzmann transport, 3 runs (50 atoms, 18 bands): from 43 s (944 irreducible k-points) to 45 s (478 irreducible k-points) on 4 vCPUs (AMD EPYC), summing to 2.2 min.", "BoltzTraP2, band interpolation and search for valleys (50 atoms, 18 bands, 196 irreducible k-points): 5 s on 4 vCPUs (AMD EPYC).", "Together these used 12 vCPU-hours."]}}